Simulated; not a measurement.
{"formula": "Rb2UO2Cl4", "space_group": "C2/m", "property": "refractive index and optical absorption", "method": {"name": "r²SCAN+rVV10 by independent particles, moved to HSE06's gap, without excitons, local fields, phonons or spin–orbit coupling", "program": "dft", "known_error": "In our tests on 54 crystals with direct gaps over 1.2 eV, it missed the refractive index measured below the gap by 3% on average, while Abbe numbers were about a quarter too high, and absorption near the edge was often only half the measured."}, "notes": ["With an empty 5f shell, the real absorption can begin far under HSE06's gap. UO₃'s begins about 1 eV under it (Wei et al., Chem. Sci. 16, 6744, 2025), and uranyl salts absorb from 2.5 eV (Skrodzki et al., Sci. Rep. 8, 11629, 2018), though our HSE06 gives UO₂F₂ a gap of 5.0 eV. If p, d or f levels of uranium form a band edge, spin–orbit coupling mixes them, which can brighten a weak or forbidden transition, though not one that parity forbids, and can shrink the spread between polarisations. r²SCAN+rVV10 misplaces the f levels of uranium, so the transitions from or to them are unreliable.", "The onsets share the error of HSE06's gap.", "The remaining notes are on the crystal's structure and ground state.", "Where empty 5f levels set the gap, that in r²SCAN+rVV10 can be far narrower than a hybrid functional's, and we haven't tested it against measurement.", "With spin–orbit coupling a gap in r²SCAN+rVV10 is usually too narrow, so it needn't be nearer the real one than the gap without."], "caution": "Some of these results are doubtful; see the notes after them.", "values": {"refractive_index_at_long_wavelengths": 1.73, "electronic_permittivity": 2.98, "refractive_index_at_589_nm": 1.76, "refractive_index_at_589_nm_by_polarisation": {"at 41° from c": 1.73, "at 30° from a": 1.75, "along b": 1.78}, "birefringence_at_long_wavelengths": 0.028, "birefringence_at_589_nm": 0.046, "abbe_number": 32, "onset_of_direct_absorption_at_1_per_μm_eV": 4.21, "onset_above_band_gap_eV": 0.16, "onset_of_direct_absorption_at_10_per_μm_eV": 4.34, "direct_absorption_at_589_nm_per_μm": 0, "efficiency_of_an_ideal_solar_cell_0.5_μm_thick_by_direct_absorption_percent": 0.0}, "structure": {"cell": {"a": 11.343, "b": 7.479, "c": 5.557, "beta": 100.81}, "sites": [["Rb", "4i", 0.3344, 0, 0.681], ["U", "2a", 0, 0, 0], ["O", "4i", 0.1239, 0, 0.2501], ["Cl", "8j", 0.1058, 0.2597, 0.7892]], "relaxed_in": "r²SCAN+rVV10", "starting_structure": "a calculated one, made by putting other elements into a structure from the Materials Project or the Crystallography Open Database and relaxing it with the learned potential PET-OMat"}, "ground_state": {"method": "r²SCAN+rVV10", "program": "dft", "energy_above_hull_meV_per_atom": 0, "magnetic_order": "none"}, "notes_on_the_results": {"notes": ["Every transition is moved up by 1.58 eV, which makes the least direct gap 4.07 eV, as in HSE06. The band gap in HSE06 is 4.05 eV, and without phonons nothing is absorbed between the two.", "The transition across r²SCAN+rVV10's least direct gap, at Γ, is forbidden or nearly so: its Kane energy 2|p|²/m is under 0.01 eV. No transition at that point up to 3.0 eV higher has a mean Kane energy of 1 eV.", "Some polarisation reaches 1 per μm at 4.19 eV, and at 4.37 eV all of them do, a spread of 0.18 eV. The first polarisation lies at 36° from a and the last at 44° from c, 87° apart.", "Up to 11 eV, the mean ε₂, smoothed by 0.1 eV, has 5 peaks, of which the lowest in energy and the most prominent are 1.7 at 4.8 eV, 1.4 at 6.2 eV, 1.7 at 8.4 eV and 2.9 at 9.3 eV.", "Spin–orbit coupling, which is left out, narrows the least direct gap by 0.32 eV, and may move the onsets by as much.", "A uranyl group also absorbs light from about 2.5 eV (Skrodzki et al., 2018, Sci. Rep. 8, 11629), by an excitation within the group, which a band gap leaves out."]}, "run_times": {"this_property": ["HSE06 single point with band energies (9 atoms, 50 k-points, bands at 6 k-points): 49 s on 16 vCPUs (AMD EPYC).", "r²SCAN+rVV10 single point with independent-particle optics (9 atoms, 72 k-points, 91 bands, k·p interpolation between the k-points): 53 s on 4 vCPUs (Intel Xeon).", "r²SCAN+rVV10 single point with independent-particle optics (9 atoms, 72 k-points, 1 k-point for the optics, 29 empty bands): 37 s on 4 vCPUs (Intel Xeon).", "Together these used 19 vCPU-minutes."]}}